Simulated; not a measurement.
{"step": "H in the O vacancy + H on a nearby anion → the vacancy + H₂, in a cell of charge +2", "site": "a vacancy of O", "place": "6.4 Å into the amorphous InGaZnO₄ from interface 1, amorphous InGaZnO₄ under amorphous SiO₂", "stack": "amorphous SiO₂ on amorphous InGaZnO₄", "series": ["the reactions of one O vacancy (at O231, a vacancy of O) in a stack of amorphous SiO₂ on amorphous InGaZnO₄, by the reagent", "the step H in the O vacancy + H on a nearby anion → the vacancy + H₂, in a cell of charge +2, at the O vacancy of amorphous InGaZnO₄ in a stack of amorphous SiO₂ on amorphous InGaZnO₄, by its depth at interface 1, amorphous InGaZnO₄ under amorphous SiO₂"], "model": "The clean cell has 245 atoms and is 11.0 × 11.0 Å in the plane. It repeats 14 Å of amorphous InGaZnO₄ and 12 Å of amorphous SiO₂, with no vacuum. The periodic stack has 14 Å of amorphous InGaZnO₄ and 12 Å of amorphous SiO₂, with two abrupt interfaces and no hydrogen. Both glasses were melted and quenched together, with walls to keep their cations from mixing, on the learned potential NEP89, and then annealed on the learned potential PET-MAD, while a restraint kept the layers from polarising along the normal. This one was chosen from 8 that r²SCAN relaxed, by their energies, gaps, built-in fields and odd coordinations. r²SCAN aged it by keeping whichever of 644 local disturbances lowered it, and relaxed its atoms and its period at a fixed area. The disorder of so small a cell leaves a built-in field of about 0.6 V/nm in the amorphous SiO₂, in r²SCAN. It is one model of many possible local structures.", "method": "Plane-wave PAW DFT in our DFT code, with waves that fade out about a cutoff of 510 eV and end at 561, the one k-point (¼, ¼, ¼) and 0.01 eV of Gaussian smearing. A model of springs sketched routes for this step, with its possible partners and the sides from which they meet. A learned potential followed those, and proposed 4 routes. The meta-GGA r²SCAN took a single point at each one's top, and relaxed the ends of each, with all atoms free in a fixed lattice. It ran a climbing-image nudged elastic band of five inner images on 2 of them, and the one with about the lowest top is given, with a preference for the named bonds and for low ends. The screened hybrid HSE06 then relaxed that route's ends and band again. The values in the double range-separated hybrid HISS are single points on HSE06's structures. A charge's periodic images are removed by this study's own solution of Komsa and Pasquarello's model for layered dielectrics. A band edge is the bulk's in the same functional, lined up by the potential in its layer. Every functional's start, top and end were solved with a search for lower electronic states. This is one step at one site of one model, and another mechanism can be lower. The energies have no vibrations, tunnelling or temperature.", "known_errors": "Against 10 measured activation energies of H₂'s reaction with dangling bonds and of the H's loss, with zero-point terms, HSE06 was 0.35 eV off on average (16% of their size). That missed our marks, but beat predicting no change between like cases. The others' mean misses were: HISS 0.36 eV (17%), r²SCAN 0.39 eV (18%). At the Si and Ge of a channel, its barriers counted from H₂ in the gas were on average 0.33 eV too low (21%), and its energies to free an H atom 0.48 eV too high (18%). Some of the measured barriers count from H₂ dissolved in the oxide, which could move that first error by 0.1 eV (6%) either way. Those are all in Si, SiGe, SiC or SiO₂, and no other material's, passivant's or step's energy was checked. In 162 cases drawn at random, a wider search from another seed found a top over 0.1 eV lower in r²SCAN for 11, by up to 1.05 eV (65% of its barrier). In 124 cases, VASP's r²SCAN barrier on the same structures differed by 0.01 eV on average (0.9%).", "notes": ["In r²SCAN another route's start, with the reactants placed otherwise, lies 0.47 eV under this one's, so the barrier from there is that much higher.", "The two paths differ in whether Zn60–O62 and Zn48–O125 change, so some of the functionals' spread may come from that."], "conventions": "The reaction energy is the end's less the start's. Each is this route's own local minimum, with the reactants or the products side by side, and their lowest form can lie well under it. Atoms keep their numbers in the clean stack, but for added ones and the site's own H, which follow those, and z runs across the layers. Each near atom is given in one periodic image, so a bond may cross the cell's edge. An IAO charge is an atom's charge in our DFT code's intrinsic atomic orbitals. This thin cell's gap is wider than the bulk's, so it can hold a carrier on atoms that it would leave in a thick layer.", "bonds_in_HSE06": {"broken": ["Ga7–O68", "Ga16–H246", "Zn54–O61", "O125–H247"], "formed": ["Ga16–O61", "Zn48–O125", "Zn54–O108", "H246–H247"]}, "barrier_eV": {"HSE06": 1.01, "HISS": 1.09, "r²SCAN": 0.91}, "reverse_barrier_eV": {"HSE06": 0.41, "HISS": 0.45, "r²SCAN": 0.39}, "reaction_energy_eV": {"HSE06": 0.6, "HISS": 0.64, "r²SCAN": 0.52}, "agreement_of_the_functionals": {"spread_of_the_barrier": "0.18 eV, or 18% of HSE06's barrier", "all_give_the_reaction_energy_one_sign": true}, "paths": {"HSE06": {"distance_along_it_angstrom": [0.0, 0.81, 1.62, 3.08, 4.02, 5.07, 6.15], "uncorrected_energy_eV": [0.0, 0.19, 0.99, 0.68, 0.67, 0.63, 0.61], "lengths_angstrom": {"Ga7–O68": [2.16, 2.44, 2.49, 2.6, 2.79, 2.78, 2.79], "Ga16–O61": [3.86, 3.7, 3.24, 2.09, 2.01, 2.01, 2.01], "Ga16–H246": [1.68, 1.87, 2.48, 2.82, 2.98, 2.94, 2.76], "In27–H246": [2.22, 2.19, 2.16, 2.45, 2.48, 2.39, 2.55], "Zn48–O125": [2.3, 2.19, 2.02, 1.98, 1.97, 1.97, 1.98], "Zn48–H246": [2.92, 2.88, 2.74, 2.72, 2.61, 2.55, 2.75], "Zn54–O61": [2.12, 2.52, 2.63, 2.78, 2.86, 2.86, 2.87], "Zn54–O108": [2.89, 2.3, 2.14, 2.01, 2.0, 2.0, 2.0], "O125–H247": [0.97, 0.98, 1.48, 2.12, 2.64, 3.02, 2.26], "H246–H247": [1.61, 1.54, 0.86, 0.76, 0.75, 0.76, 0.76]}}, "r²SCAN": {"distance_along_it_angstrom": [0.0, 0.71, 1.42, 2.06, 2.78, 3.48, 4.18], "uncorrected_energy_eV": [0.0, 0.17, 0.89, 0.85, 0.79, 0.59, 0.55], "lengths_angstrom": {"Ga7–O68": [2.13, 2.21, 2.23, 2.31, 2.44, 2.58, 2.81], "Ga16–O61": [3.87, 3.77, 3.43, 3.15, 2.55, 2.04, 2.02], "Ga16–H246": [1.68, 1.81, 2.29, 2.39, 2.62, 2.78, 2.75], "In27–H246": [2.19, 2.25, 2.24, 2.35, 2.41, 2.49, 2.52], "Zn48–H246": [2.93, 2.88, 2.77, 2.82, 2.8, 2.73, 2.76], "Zn54–O61": [2.14, 2.51, 2.57, 2.59, 2.65, 2.78, 2.84], "Zn54–O108": [2.8, 2.25, 2.16, 2.12, 2.06, 2.01, 2.0], "Zn60–O62": [2.25, 2.27, 2.31, 2.39, 2.57, 2.79, 2.97], "O125–H247": [0.98, 0.99, 1.55, 1.96, 2.12, 2.21, 2.24], "H246–H247": [1.61, 1.45, 0.84, 0.77, 0.76, 0.76, 0.76]}}}, "hydrogen's_vibrations_in_r²SCAN": {"moving_atoms_with_all_others_held": ["H246", "H247"], "harmonic_modes_per_cm": {"start": [647, 787, 837, 914, 1423, 3388], "top": [130, 312, 637, 1062, 1262, 2803], "end": [313, 366, 503, 526, 804, 4083]}, "note": "The top's unstable mode needs atoms that are held here, so it isn't among these, and the top's zero-point term keeps a mode too many.", "zero_point_energy_to_add_eV": {"barrier": {"H": -0.111, "D": -0.078}, "reverse_barrier": {"H": -0.024, "D": -0.017}, "reaction_energy": {"H": -0.087, "D": -0.061}}}, "rates": {"about": "Estimates as (kT/h) exp(−barrier/kT), with any zero-point term above, and with no entropy or tunnelling. They are for atoms that already lie as at that end, so the supply of a reactant isn't in them. A barrier under 0.15 eV has none, nor has a path with no top between its ends, or an end that is held or that lies over a dip. The isotope ratio is from the harmonic partition functions of the modes above. An error of 0.1 eV is a factor of 18 at 125 °C, and of 6 at 400 °C.", "forward at 125 °C": {"log10_per_second": {"HSE06": 1.5, "HISS": 0.5, "r²SCAN": 2.8}, "spread_in_decades": 2.3, "rate_over_that_with_D_for_every_moving_H": 1.9}, "forward at 400 °C": {"log10_per_second": {"HSE06": 6.4, "HISS": 5.8, "r²SCAN": 7.2}, "spread_in_decades": 1.4, "rate_over_that_with_D_for_every_moving_H": 1.3}, "reverse at 125 °C": {"log10_per_second": {"HSE06": 8.0, "HISS": 7.5, "r²SCAN": 8.3}, "spread_in_decades": 0.8, "rate_over_that_with_D_for_every_moving_H": 1.3}, "reverse at 400 °C": {"log10_per_second": {"HSE06": 10.3, "HISS": 10.0, "r²SCAN": 10.4}, "spread_in_decades": 0.4, "rate_over_that_with_D_for_every_moving_H": 1.3}}, "electrons_in_HSE06": {"gap of amorphous InGaZnO₄, eV": 2.62, "start": {"iao_charges": {"H246": -0.23, "H247": 0.35, "Ga16": 0.88, "Zn48": 1.5, "In27": 1.13, "O125": -0.81}, "localised orbitals over the valence edge of amorphous InGaZnO₄": [{"eV": 4.1, "spin": "both", "filling": 0.0, "largest_shares": {"In27": 0.1, "H246": 0.06, "Ga16": 0.04, "O225": 0.03}}]}, "top": {"iao_charges": {"H246": -0.13, "H247": 0.16, "Ga16": 1.08, "Zn48": 1.52, "In27": 1.16, "O125": -0.94}}, "end": {"iao_charges": {"H246": 0.03, "H247": 0.02, "Ga16": 1.07, "Zn48": 1.51, "In27": 1.17, "O125": -1.0}}}, "ends_in_HSE06": {"start": [{"atom": "H246", "bonds_angstrom": {"Ga16": 1.684}}, {"atom": "H247", "bonds_angstrom": {"O125": 0.97}}, {"atom": "Ga16", "bonds_angstrom": {"H246": 1.684, "O62": 1.823, "O128": 1.833, "O214": 1.852}, "bond_angles_degrees": [103.6, 104.3, 105.4, 108.7, 114.5, 119.0]}, {"atom": "Zn48", "bonds_angstrom": {"O214": 1.872, "O78": 1.895, "O114": 1.983}, "bond_angles_degrees": [85.2, 121.8, 143.9]}, {"atom": "In27", "bonds_angstrom": {"O89": 2.086, "O192": 2.214, "O121": 2.259, "O232": 2.28, "O221": 2.323, "O225": 2.329}}, {"atom": "O125", "bonds_angstrom": {"H247": 0.97, "In38": 2.115, "In33": 2.225}, "bond_angles_degrees": [103.2, 107.1, 113.8]}], "end": [{"atom": "H246", "bonds_angstrom": {"H247": 0.759}}, {"atom": "H247", "bonds_angstrom": {"H246": 0.759}}, {"atom": "Ga16", "bonds_angstrom": {"O62": 1.825, "O128": 1.835, "O214": 1.864, "O61": 2.013}, "bond_angles_degrees": [96.2, 105.5, 108.8, 112.5, 115.4, 116.1]}, {"atom": "Zn48", "bonds_angstrom": {"O78": 1.944, "O125": 1.981, "O214": 1.993, "O114": 2.207}, "bond_angles_degrees": [77.4, 99.7, 104.9, 116.1, 117.6, 134.9]}, {"atom": "In27", "bonds_angstrom": {"O89": 2.077, "O192": 2.166, "O225": 2.261, "O232": 2.267, "O121": 2.326, "O221": 2.327}}, {"atom": "O125", "bonds_angstrom": {"Zn48": 1.981, "In38": 2.03, "In33": 2.121}, "bond_angles_degrees": [103.5, 115.0, 136.0]}]}, "near_atoms_in_HSE06_angstrom": {"start": {"H247": [0.43, -0.2, -0.42], "H246": [-0.78, 0.1, 0.61], "O125": [1.31, -0.41, -0.78], "Zn48": [1.8, -1.03, 1.38], "In27": [-0.97, 2.12, -0.29], "Ga16": [-1.24, -1.36, 1.31], "O192": [1.2, 2.55, -0.3], "O214": [0.37, -2.21, 1.64], "O225": [-2.55, 0.71, -1.26], "In33": [1.8, 1.39, -1.99], "O232": [-0.27, 1.62, -2.4], "In38": [1.11, -2.18, -1.92], "Zn47": [-1.41, 0.06, -2.77], "O78": [2.49, 0.67, 1.84], "Zn58": [1.5, 2.33, 1.74], "O68": [-0.24, -3.35, -0.8], "O221": [-0.4, 2.91, 1.82], "O128": [-1.89, -0.88, 2.96], "O62": [-2.54, -2.25, 0.4], "O121": [-2.74, 2.63, 1.03], "O189": [2.32, -3.12, -0.48], "Ga7": [1.13, -3.74, 0.83], "O111": [3.81, 1.31, -1.17], "Ga9": [-2.09, 2.3, 2.88], "O114": [3.69, -1.64, 1.49], "In31": [4.24, 0.27, 0.67], "O115": [2.87, -0.04, -3.38], "O89": [-1.61, 3.98, -0.97], "Zn50": [3.16, -0.37, 3.68], "Zn54": [-3.13, -3.56, 1.83], "O205": [-4.51, -2.51, 2.9], "O61": [-2.53, -3.98, 3.83], "O108": [5.16, -3.86, 0.86]}, "top, those over 0.1 Å from the start": {"H247": [0.0, 0.0, 0.0], "H246": [-0.64, 0.22, 0.53], "O125": [1.21, -0.4, -0.74], "Zn48": [1.74, -1.01, 1.11], "Ga16": [-1.33, -1.93, 1.56], "O214": [0.42, -2.33, 1.68], "In38": [1.05, -2.12, -1.86], "O68": [-0.37, -3.29, -0.87], "O62": [-2.66, -2.32, 0.45], "Ga7": [1.26, -3.84, 0.93], "Zn54": [-3.67, -3.66, 1.52], "O108": [5.32, -3.84, 0.83]}, "end, those over 0.1 Å from the start": {"H247": [-0.59, 0.03, 0.56], "H246": [-0.96, 0.18, 1.21], "O125": [1.17, -0.43, -0.78], "Zn48": [1.49, -1.05, 1.07], "In27": [-1.01, 2.19, -0.37], "Ga16": [-1.55, -2.33, 2.19], "O214": [0.27, -2.45, 1.8], "In33": [1.71, 1.26, -1.94], "O232": [-0.32, 1.71, -2.47], "In38": [0.95, -2.16, -1.82], "O78": [2.35, 0.53, 1.8], "Zn58": [1.41, 2.23, 1.71], "O68": [-0.55, -3.32, -0.99], "O128": [-1.86, -0.75, 3.05], "O62": [-2.65, -2.33, 0.74], "O189": [2.14, -3.24, -0.37], "Ga7": [1.2, -3.91, 1.1], "O114": [3.53, -1.78, 1.52], "In31": [4.15, 0.15, 0.69], "O89": [-1.71, 4.05, -0.95], "Zn50": [3.07, -0.42, 3.56], "Zn54": [-3.87, -3.67, 1.33], "O205": [-4.61, -2.48, 2.92], "O61": [-2.22, -3.52, 3.67]}}, "other_routes_in_r²SCAN": ["Its top lies 0.07 eV over the given one's."], "run_times": ["r²SCAN relaxation in our DFT code (245 atoms): 102 s on 16 vCPUs (AMD EPYC).", "r²SCAN single point with a search for lower states in our DFT code, 4 runs (245 to 246 atoms): 126 to 237 s each on 16 vCPUs (AMD EPYC).", "sketches of the reaction's routes from a model of springs: 4 s on 2 vCPUs (AMD EPYC).", "searches for saddles and their ends with a learned potential, and not DFT (246 atoms): 57 s on one shared H100.", "r²SCAN single point in our DFT code, 4 runs (246 atoms): 52 to 66 s each on 16 vCPUs (AMD EPYC, Intel Xeon).", "r²SCAN relaxation of a reaction's end in our DFT code, 8 runs (246 atoms): 105 to 472 s each on 16 vCPUs (AMD EPYC, Intel Xeon).", "r²SCAN elastic band in our DFT code, 2 runs (246 atoms): 1,256 to 1,547 s each on 16 vCPUs (AMD EPYC).", "HSE06 relaxation in our DFT code (245 atoms): 22 s on one H200.", "HSE06 single point with a search for lower states in our DFT code, 4 runs (245 to 246 atoms): 39 to 41 s each on one H200.", "HSE06 relaxation of a reaction's end in our DFT code, 2 runs (246 atoms): 21 to 26 s each on one H200.", "HSE06 elastic band in our DFT code (246 atoms): 150 s on one H200.", "HISS single point with a search for lower states in our DFT code, 4 runs (245 to 246 atoms): 61 to 79 s each on one H200.", "r²SCAN displacements of hydrogen in our DFT code, 3 runs (246 atoms): 454 to 499 s each on 16 vCPUs (AMD EPYC)."]}